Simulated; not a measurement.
{"what": "The passage of one Pd atom through monolayer 1T-HfSe₂ with one Se vacancy in the upper face.", "series": ["Metals through monolayer 1T-HfSe₂ with one Se vacancy in the upper face (the metal changes)", "Pd through openings in monolayer 1T-HfSe₂ (the opening changes)", "Pd through sheets with one chalcogen vacancy in the upper face (the sheet changes)"], "method": "Plane-wave PAW DFT in our DFT code, with a smooth cutoff about 450 eV, Gaussian smearing of 0.01 eV, a dipole correction and a search for lower electronic states at each minimum and top. Structures, and every value that names no other method, are from r²SCAN+rVV10 on Γ alone, at its own lattice constant. The values of HSE06+rVV10, rev-vdW-DF2, RPBE are single points at those structures, and not their own minima or saddles. HSE06's rVV10 has our DFT code's own fitted damping. RPBE has no dispersion. Each value under energies includes the change that r²SCAN+rVV10 gave on a Γ-centred 3×3 k-mesh. The periodic cell is neutral, with one guest, and the sheet free-standing, with no substrate, metal film or field. Energies are static, with no zero-point or thermal terms, and with collinear spin and no spin–orbit coupling.", "search": "The learned potential PET-MAD-S 1.6 proposed the structures: it dropped the atom on up to ten spots of each face (or of one, where they're alike) and put it at 16 random places in the sheet, all within 2.8 Å of the defect's middle, and relaxed 13 ways through, of which 1 had its minima relaxed in DFT. The minima and tops given here were then relaxed in r²SCAN+rVV10, with every atom free and the cell fixed, the tops by a climbing elastic band. The atom was also dropped into the widest channel in r²SCAN+rVV10 itself. The path is the lowest over all those hops, which may be joined through copies by symmetry. Hops that looked far lower than the highest weren't climbed. No path was tried on which the atom stays behind in place of one of the sheet's, so a lower route may exist.", "lab_check": "The barriers are unchecked, as we found no measured one for a metal's passage through a known opening. Against related measurements, mostly on supported sheets or bulk crystals, r²SCAN+rVV10 missed two of our marks. Taking a top under the free atom's energy plus 0.3 eV as passable, it gave 4 of 5 reported outcomes (3 of them inferred with DFT's help), but not the only one that was blocked, Au at bilayer silica. For K on graphene it gave a binding 46% (0.46 eV) stronger, and a height just over 7% lower, than those on graphite, against marks of 25% and 7%. It met our marks on 6 bond lengths in graphene's holes (1.2% off on average; 4 are EXAFS fits of N-doped carbon powders) and on adatoms' sites and magnetism (5 of 6 right, but not Co's site).", "known_errors": "The search can miss a lower path or minimum. A second one, with other random starts and twice the effort, moved 5 of 58 random cases' barriers by over 0.1 eV: one down by 0.4 eV (53%), and four up by 8 to 14%. Another learned potential led DFT to a barrier over 0.1 eV lower in 2 of 27 (by 4 to 5%), and to such a deeper minimum in 1 of 28 (by 7% of its binding). Cells about twice as large moved 10 barriers by 0.05 eV on average (1.5% of their mean, but 45% of the smallest), and their binding energies by up to 7%, though the cases that depend most on the k-mesh weren't among them. In 4 cases VASP, on the same structures, differed by up to 0.02 eV in the barrier (at most 8%) and up to 0.13 eV in the binding energy (29% of that one).", "definitions": "A minimum counts if the guest has pulled none of the sheet's atoms from its place and lies within 3.6 Å of the defect's axis, or else only where no other was found. A landing is the lowest such one that an atom dropped from that side relaxed into, which can lie within the sheet, or at which the proposed paths stopped at over 2.1 Å from the middle on that side, if the way from there has the same top. A barrier is the path's top over that landing, so it leaves out the energy to get away again afterwards. The binding energy is the free atom's and the empty sheet's, less that of the deepest minimum that counts, which needn't lie on the path. A height is over the sheet's middle plane, as that lies about the atom. The solid metal is fcc Pd.", "empty_sheet": {"cell": "Hf16Se31", "unstrained_lattice_constant_A": 3.755, "faces_are_alike": false, "widest_straight_channel_radius_to_the_nuclei_A": 2.09, "cell_moment_muB": {"r²SCAN+rVV10": 0.0, "HSE06+rVV10": 0.0, "rev-vdW-DF2": 0.0, "RPBE": 0.0}, "highest_filled_and_lowest_empty_level_from_the_upper_vacuum_eV": {"r²SCAN+rVV10": [-4.99, -4.84], "HSE06+rVV10": [-5.04, -4.71]}, "about": "This is the lowest form that was found from starts near the plain cut. One whose atoms have hopped to other sites could be lower.", "largest_move_as_the_opening_relaxed_A": 0.43}, "free_atom_moment_muB": {"r²SCAN+rVV10": 0.0, "HSE06+rVV10": 0.0, "rev-vdW-DF2": 0.0, "RPBE": 0.0}, "energies": {"barrier_from_above_eV": {"r²SCAN+rVV10": 1.99, "HSE06+rVV10": 1.88, "rev-vdW-DF2": 1.7, "RPBE": 1.86}, "barrier_from_below_eV": {"r²SCAN+rVV10": 0.58, "HSE06+rVV10": 0.52, "rev-vdW-DF2": 0.52, "RPBE": 0.65}, "binding_energy_eV": {"r²SCAN+rVV10": 5.4, "HSE06+rVV10": 4.86, "rev-vdW-DF2": 4.79, "RPBE": 3.89}, "top_over_the_free_atom_eV": {"r²SCAN+rVV10": -3.4, "HSE06+rVV10": -2.98, "rev-vdW-DF2": -3.08, "RPBE": -2.03}, "deepest_minimum_over_the_solid_metal_eV": {"r²SCAN+rVV10": -0.96}, "top_over_the_solid_metal_eV": {"r²SCAN+rVV10": 1.04}, "deepest_minimum_over_an_adatom_on_the_perfect_sheet_eV": {"r²SCAN+rVV10": -1.79, "HSE06+rVV10": -1.61, "rev-vdW-DF2": -1.42, "RPBE": -1.42}, "top_over_an_adatom_on_the_perfect_sheet_eV": {"r²SCAN+rVV10": 0.21, "HSE06+rVV10": 0.26, "rev-vdW-DF2": 0.28, "RPBE": 0.44}}, "agreement": {"barrier_from_above": "The 4 functionals span 0.29 eV (15% of r²SCAN+rVV10's value), and agree on the sign.", "binding_energy": "The 4 functionals span 1.51 eV (28% of r²SCAN+rVV10's value), and agree on the sign.", "top_over_the_free_atom": "The 4 functionals span 1.37 eV (40% of r²SCAN+rVV10's value), and agree on the sign."}, "rates": {"about": "log₁₀ of the passages a second of an atom at the upper landing, by Arrhenius's law with an assumed, and not calculated, attempt frequency of 10¹³ per second. It leaves out getting away on the far side, and the atom's leaving by easier ways.", "at_100_C": {"r²SCAN+rVV10": -13.9, "HSE06+rVV10": -12.4, "rev-vdW-DF2": -10.0, "RPBE": -12.1, "spread_in_decades": 3.9}, "at_400_C": {"r²SCAN+rVV10": -1.9, "HSE06+rVV10": -1.1, "rev-vdW-DF2": 0.3, "RPBE": -0.9, "spread_in_decades": 2.2}}, "landing_from_above": {"height_A": 1.53, "nearest_neighbours_A": {"Hf": [2.65, 2.65, 2.65]}, "guest_hirshfeld_moment_muB": 0.0, "guest_bader_charge_e": -0.84, "largest_move_of_a_sheet_atom_A": 0.39, "cell_moment_muB": {"r²SCAN+rVV10": 0.0, "HSE06+rVV10": 0.0, "rev-vdW-DF2": 0.0, "RPBE": 0.0}, "highest_filled_and_lowest_empty_level_from_the_upper_vacuum_eV": {"r²SCAN+rVV10": [-5.95, -4.84], "HSE06+rVV10": [-6.21, -4.72]}}, "landing_from_below": {"height_A": -1.21, "nearest_neighbours_A": {"Se": [2.46, 2.46, 2.46], "Hf": [2.68, 2.68, 2.68]}, "guest_hirshfeld_moment_muB": 0.0, "guest_bader_charge_e": -0.56, "largest_move_of_a_sheet_atom_A": 0.41, "cell_moment_muB": {"r²SCAN+rVV10": 0.0, "HSE06+rVV10": 0.0, "rev-vdW-DF2": 0.0, "RPBE": 0.0}, "highest_filled_and_lowest_empty_level_from_the_upper_vacuum_eV": {"r²SCAN+rVV10": [-5.1, -4.84], "HSE06+rVV10": [-5.14, -4.71]}}, "top_of_the_path": {"height_A": -0.15, "nearest_neighbours_A": {"Se": [2.57, 2.57, 2.57], "Hf": [2.61, 2.61, 2.61]}, "guest_hirshfeld_moment_muB": 0.04, "guest_bader_charge_e": -0.41, "largest_move_of_a_sheet_atom_A": 0.13, "cell_moment_muB": {"r²SCAN+rVV10": 0.0, "HSE06+rVV10": 0.0, "rev-vdW-DF2": 0.0, "RPBE": 0.0}, "about_the_moments": "On the finer k-mesh r²SCAN+rVV10 gives the cell 0.44 μB, so these moments, and the splitting of any levels, come partly from the coarser one.", "highest_filled_and_lowest_empty_level_from_the_upper_vacuum_eV": {"r²SCAN+rVV10": [-5.05, -4.93], "HSE06+rVV10": [-5.09, -4.75]}, "energy_of_bending_the_sheet_alone_eV": 0.43}, "path": {"about": "From above to below, in r²SCAN+rVV10, without the finer mesh. Energies count from the landing from above, and the images' include the smearing's entropy.", "steps": [{"minimum_eV": 0.0, "height_A": 1.53, "nearest_neighbours_A": {"Hf": [2.65, 2.65, 2.65]}}, {"hop": "climbed", "top_eV": 1.88, "images_height_A": [1.53, 1.12, 0.55, -0.15, -0.73, -1.21], "images_eV": [0.0, 0.56, 1.74, 1.88, 1.47, 1.24], "images_cell_moment_muB": [0, 0, 0, 0, 0, 0]}, {"minimum_eV": 1.24, "height_A": -1.21, "nearest_neighbours_A": {"Se": [2.46, 2.46, 2.46], "Hf": [2.68, 2.68, 2.68]}}], "crosses_this_far_from_the_axis_A": 0.0}, "structures": {"about": "Cartesian positions in Å, from r²SCAN+rVV10, of the guest and of 24 of the sheet's atoms about its way.", "cell": [[15.019, 0.0, 0.0], [-7.51, 13.007, 0.0], [0.0, 0.0, 17.0]], "empty": ["Hf -2.17 1.26 -0.26", "Se -1.81 -1.05 -1.49", "Se -1.87 3.17 1.50", "Se -3.93 2.27 -1.70", "Hf 0.00 -2.51 -0.26", "Se 1.81 -3.20 1.50", "Se 0.00 -4.53 -1.70", "Hf 2.18 1.26 -0.26", "Se 3.68 0.04 1.50", "Se 1.81 -1.05 -1.49", "Hf 0.00 4.35 0.00", "Se 1.87 3.17 1.50", "Se 0.00 2.10 -1.49", "Se -1.89 5.42 -1.53", "Hf 3.77 -2.18 0.00", "Se 3.75 -4.35 -1.53", "Se 5.64 -1.08 -1.53", "Se 3.93 2.27 -1.70", "Se 1.89 5.42 -1.53", "Se -3.68 0.04 1.50", "Se -5.64 -1.08 -1.53", "Hf -3.77 -2.18 0.00", "Se -1.81 -3.20 1.50", "Se -3.75 -4.35 -1.53"], "landing_from_above": ["Pd 0.00 0.00 1.42", "Hf -1.85 1.07 -0.16", "Se -1.92 -1.11 -1.68", "Se -1.83 3.17 1.52", "Se -3.80 2.20 -1.56", "Hf 0.00 -2.13 -0.16", "Se 1.83 -3.17 1.52", "Se 0.00 -4.39 -1.56", "Hf 1.85 1.07 -0.16", "Se 3.66 0.00 1.52", "Se 1.92 -1.11 -1.68", "Hf 0.00 4.33 -0.03", "Se 1.83 3.17 1.52", "Se 0.00 2.22 -1.69", "Se -1.90 5.42 -1.54", "Hf 3.75 -2.17 -0.03", "Se 3.74 -4.36 -1.54", "Se 5.65 -1.06 -1.54", "Se 3.81 2.20 -1.56", "Se 1.90 5.42 -1.54", "Se -3.66 0.00 1.52", "Se -5.65 -1.06 -1.54", "Hf -3.75 -2.17 -0.03", "Se -1.83 -3.17 1.52", "Se -3.74 -4.36 -1.54"], "landing_from_below": ["Pd 0.00 0.00 -1.37", "Hf -2.13 1.23 -0.30", "Se -2.11 -1.22 -1.72", "Se -1.87 3.13 1.49", "Se -3.92 2.26 -1.72", "Hf 0.00 -2.46 -0.30", "Se 1.77 -3.19 1.49", "Se 0.00 -4.53 -1.72", "Hf 2.13 1.23 -0.30", "Se 3.65 0.06 1.49", "Se 2.11 -1.22 -1.72", "Hf 0.00 4.36 0.02", "Se 1.87 3.13 1.49", "Se 0.00 2.43 -1.72", "Se -1.90 5.47 -1.49", "Hf 3.78 -2.18 0.02", "Se 3.79 -4.38 -1.49", "Se 5.69 -1.09 -1.49", "Se 3.92 2.26 -1.72", "Se 1.90 5.47 -1.49", "Se -3.65 0.06 1.49", "Se -5.69 -1.09 -1.49", "Hf -3.78 -2.18 0.02", "Se -1.77 -3.19 1.49", "Se -3.79 -4.38 -1.49"], "top_of_the_path": ["Pd 0.00 0.00 -0.24", "Hf -2.26 1.31 -0.25", "Se -1.92 -1.11 -1.55", "Se -1.90 3.19 1.51", "Se -3.99 2.30 -1.74", "Hf 0.00 -2.61 -0.25", "Se 1.81 -3.25 1.51", "Se 0.00 -4.60 -1.74", "Hf 2.26 1.31 -0.25", "Se 3.72 0.05 1.51", "Se 1.92 -1.11 -1.55", "Hf 0.00 4.37 0.05", "Se 1.90 3.19 1.51", "Se 0.00 2.21 -1.55", "Se -1.87 5.44 -1.51", "Hf 3.78 -2.18 0.05", "Se 3.77 -4.34 -1.51", "Se 5.65 -1.10 -1.51", "Se 3.99 2.30 -1.74", "Se 1.87 5.44 -1.51", "Se -3.72 0.05 1.51", "Se -5.65 -1.10 -1.51", "Hf -3.78 -2.19 0.05", "Se -1.81 -3.25 1.51", "Se -3.77 -4.34 -1.51"]}, "run_times": ["relaxation with r²SCAN+rVV10 in our DFT code (3 atoms): 8 s on 8 vCPUs (AMD EPYC).", "starting structures, relaxed by the learned potential PET-MAD-S 1.6 (47 atoms): 27 s on 4 vCPUs (AMD EPYC).", "r²SCAN+rVV10 relaxations in our DFT code, with searches for lower electronic states, 21 runs (47 to 48 atoms): 81 to 550 s each on 16 vCPUs (AMD EPYC, Intel Xeon).", "a search for resting places and paths, by the learned potential PET-MAD-S 1.6 (48 atoms): 469 s on 8 vCPUs (AMD EPYC).", "r²SCAN+rVV10 climbing elastic band in our DFT code, with a search for lower electronic states at its top (48 atoms): 415 s on 16 vCPUs (AMD EPYC).", "single points in our DFT code, with searches for lower electronic states, by r²SCAN+rVV10, rev-vdW-DF2, RPBE, 5 runs (1 to 48 atoms): 143 to 895 s each on 16 vCPUs (AMD EPYC).", "HSE06+rVV10 single point in our DFT code, started from r²SCAN+rVV10's, with searches for lower electronic states, 5 runs (1 to 48 atoms): 25 to 52 s each on one H200.", "single points in our DFT code, with searches for lower electronic states, by r²SCAN+rVV10 (47 atoms): 85 s on 16 vCPUs (AMD EPYC).", "r²SCAN+rVV10 relaxation of the solid metal in our DFT code (1 atoms): 8 s on 8 vCPUs (AMD EPYC)."]}